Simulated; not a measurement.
{"formula": "Mn3Fe5", "space_group": "Pmm2", "property": "Bader charges", "method": {"name": "r²SCAN, with Bader's analysis of the density", "program": "our DFT code", "known_error": "In our tests on over 100 crystals, our DFT code's and VASP's mean charges of an element differed by 0.01 e in the median, and by about 0.3 e at most, in perchlorates, where our DFT code's match a calculation with all the electrons."}, "notes": ["Sites are numbered by element in the order of the structure's list, and are given only where an element's atoms differ by 0.05 e or more.", "A Bader charge is not an oxidation state: in a salt it's usually smaller, and in an alloy it also counts how the atoms share the space.", "Our own script averages the atoms' charges, and gives any maximum of the density on a bond between two like atoms of a non-metal or metalloid to those atoms.", "Electrons between the atoms, as in an electride, count as an atom's unless the density has a maximum there.", "The remaining notes are on the crystal's structure and ground state.", "r²SCAN puts the magnetic metals Cr, Fe and Co too low in energy beside many of their compounds, so one that has been made can seem unstable, most of all where that element is among its competing phases.", "r²SCAN can give a metal moments that are too large, or that the real one lacks, and can choose the wrong order.", "r²SCAN's large moments on Mn made several metals' volumes over 5% too large in our tests."], "structure": {"cell": {"a": 2.933, "b": 5.928, "c": 5.729}, "sites": [["Mn", "1a", 0, 0, 0], ["Mn", "2h", 0.5, 0.2523, 0.2463], ["Fe", "1a", 0, 0, 0.5155], ["Fe", "1b", 0, 0.5, 0.5081], ["Fe", "1b", 0, 0.5, 0.9871], ["Fe", "2h", 0.5, 0.2571, 0.7388]], "relaxed_in": "r²SCAN", "starting_structure": "a calculated one from the Alexandria database"}, "values": {"mean_charges_e": {"Mn": 0.18, "Fe": -0.11}, "charges_of_unlike_sites_e": {"Fe1": -0.13, "Fe2": -0.13, "Fe3": -0.11, "Fe4": -0.08}, "mean_basin_volumes_Å3": {"Mn": 12.4, "Fe": 12.5}}, "ground_state": {"method": "r²SCAN", "program": "our DFT code", "energy_above_hull_meV_per_atom": 57, "magnetic_order": "antiferromagnetic"}, "run_times": {"this_property": ["Our DFT code, r²SCAN single point with Bader charges (16 atoms, 432 k-points, spin-polarised): 1.7 min on 16 vCPUs (AMD EPYC)."]}}